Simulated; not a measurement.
{"formula": "Sr2HfSnO6", "space_group": "Fm-3m", "property": "effective masses", "method": {"name": "r²SCAN without spin–orbit coupling or phonons, as the bare bands' conductivity masses, averaged over each edge's carriers at 300 K", "program": "The DFT code and BoltzTraP2 26.3.1", "known_error": "In our tests against HSE06 with spin–orbit coupling, r²SCAN's mean masses were 8% off for the electrons of 12 semiconductors and 13% off for the holes of nine, which were mostly too light."}, "notes": ["The distance to the next band is the least at one k-point, among the states within 0.1 eV of the edge.", "The remaining notes are on the crystal's structure and ground state.", "The gap in r²SCAN is typically 20 to 30% too narrow, by our tests."], "structure": {"cell": {"a": 8.175}, "sites": [["Sr", "8c", 0.25, 0.25, 0.25], ["Hf", "4a", 0, 0, 0], ["Sn", "4b", 0.5, 0.5, 0.5], ["O", "24e", 0.251, 0, 0]], "relaxed_in": "r²SCAN", "starting_structure": "a calculated one from the Alexandria database"}, "values": {"electron_mass_mₑ": 0.37, "electron_density_of_states_mass_mₑ": 0.36, "effective_density_of_conduction_states_at_300_K_per_cm3": 5.5e+18, "conduction_bottom_at": "Γ", "distance_to_the_next_conduction_band_eV": 0.8, "hole_mass_mₑ": 2.0, "hole_density_of_states_mass_mₑ": 5.7, "effective_density_of_valence_states_at_300_K_per_cm3": 3.4e+20, "valence_top_at": "Γ", "distance_to_the_next_valence_band_eV": 0.0}, "ground_state": {"method": "r²SCAN", "program": "dft", "energy_above_hull_meV_per_atom": 29, "magnetic_order": "none"}, "notes_on_the_results": {"notes": ["Three bands meet at the valence top, to within 5 meV.", "The remaining notes are on the crystal's structure and ground state.", "The crystal lies 29 meV per atom above another structure of this formula, one from Alexandria in space group P2_1/c."]}, "run_times": {"this_property": ["r²SCAN single point with band energies, 4 runs (10 atoms, 4×4×4 k-mesh): from 6 s (bands at 20 k-points) to 15 s (bands at 139 k-points) on 4 vCPUs (AMD EPYC), summing to 39 s.", "r²SCAN single point with band energies, 2 runs (10 atoms, 4×4×4 k-mesh, bands at 320 k-points): 9 to 11 s each on 16 vCPUs (AMD EPYC).", "BoltzTraP2, band interpolation and Boltzmann transport (10 atoms, 5 bands, 253 irreducible k-points): 11 s on 4 vCPUs (AMD EPYC).", "Together these used 8.7 vCPU-minutes."]}}